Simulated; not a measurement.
{"formula": "Y3Pd4Ge4", "space_group": "Immm", "property": "orbital make-up of the electronic states", "method": {"name": "r²SCAN, with Löwdin's projections of the states", "program": "our DFT code", "known_error": "In our tests on 61 crystals, our DFT code and VASP agreed within 0.05 eV on a centre and 1 point on a share nine times in ten, but another choice of orbitals often changes a share by 10 to 60% of itself, and typically moves a centre by 0.1 eV, or by 0.3 for an early metal's d and 0.7 for a metal's p."}, "notes": ["Our DFT code projects the states on free atoms' orbitals, made orthogonal by Löwdin's method, and our own script averages over energy, so counts and shares are approximate.", "A shell's centre is the mean energy of the middle 80% of its filled states, over all its element's atoms, and its marks are the means around their 10% and 90% points. Its count includes its share of the bonds, so a formally empty shell has one too.", "Energies are from the Fermi level, and states are counted down to −12 eV, or −17 for Y 4d, Ge 4s and Ge 4p. A shell may have gaps between its marks, so its centre is a mean and needn't be a level. Weight in a distant band can pull a mark far out, and the centre too.", "Densities of states are of both spins, and are converged to about 5%, except beside narrow peaks and in dips. Those at the Fermi level are averaged over about 0.1 eV, so beside a steep edge they take in its tail.", "The rest of the states lies in shells that aren't named, such as most elements' outer s, or in no orbital, as between the atoms. Most metals' empty p shells aren't projected on, so their neighbours' counts and shares take in part of that weight.", "The d shell of Y is wide enough to take in part of the neighbours' states, so its weight in the filled states and at the Fermi level can be too high."], "values": {"filled_shells": {"Y 4d": {"electrons_per_atom": 2.1, "centre_eV": -2.62, "lower_mark_eV": -7.7, "upper_mark_eV": -0.4}, "Pd 4d": {"electrons_per_atom": 9.2, "centre_eV": -3.53, "lower_mark_eV": -5.0, "upper_mark_eV": -1.9}, "Ge 4s": {"electrons_per_atom": 1.4, "centre_eV": -9.0, "lower_mark_eV": -10.2, "upper_mark_eV": -4.1}, "Ge 4p": {"electrons_per_atom": 3.0, "centre_eV": -2.99, "lower_mark_eV": -5.4, "upper_mark_eV": -0.6}}, "states_at_the_fermi_level_per_eV_per_atom": 0.56, "mean_states_per_eV_per_atom_in_ranges_from_the_fermi_level": {"−1.5 to 0 eV": 0.52, "−0.3 to 0 eV": 0.43, "0 to 0.3 eV": 0.51, "0 to 1.5 eV": 0.32}, "shares_at_the_fermi_level_percent": {"Ge 4p": 35, "Y 4d": 32, "Pd 4d": 26, "Ge 4s": 1, "the rest": 6}, "states_at_the_fermi_level_per_eV_per_atom_of_its_element": {"Y 4d": 0.65, "Pd 4d": 0.39, "Ge 4s": 0.022, "Ge 4p": 0.54}}, "structure": {"cell": {"a": 4.169, "b": 7.064, "c": 13.935}, "sites": [["Y", "2a", 0, 0, 0], ["Y", "4j", 0.5, 0, 0.3738], ["Pd", "8l", 0, 0.2992, 0.3238], ["Ge", "4h", 0, 0.1878, 0.5], ["Ge", "4i", 0, 0, 0.218]], "relaxed_in": "r²SCAN", "starting_structure": "a calculated one from the Alexandria database"}, "ground_state": {"method": "r²SCAN", "program": "our DFT code", "energy_above_hull_meV_per_atom": 0, "magnetic_order": "none"}, "notes_on_the_results": {"notes": ["Within 1.5 eV of the Fermi level the density of states, per eV and atom and averaged over about 0.1 eV, is highest (0.68) at −1.25 eV. Within 1.5 eV of the Fermi level it is lowest (0.18) at +1.35 eV."]}, "run_times": {"this_property": ["Our DFT code, r²SCAN single point with density of states (11 atoms, 9×9×9 k-mesh, 17×17×17 k-mesh for the density of states): 73 s on 16 vCPUs (AMD EPYC)."]}}